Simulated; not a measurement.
{"formula": "RhInGa3", "space_group": "P1", "property": "Bader charges", "method": {"name": "r²SCAN, with Bader's analysis of the density", "program": "our DFT code", "known_error": "In our tests on over 100 crystals, our DFT code's and VASP's mean charges of an element differed by 0.01 e in the median, and by about 0.3 e at most, in perchlorates, where our DFT code's match a calculation with all the electrons."}, "notes": ["Sites are numbered by element in the order of the structure's list, and are given only where an element's atoms differ by 0.05 e or more.", "A Bader charge is not an oxidation state: in a salt it's usually smaller, and in an alloy it also counts how the atoms share the space.", "Our own script averages the atoms' charges, and gives any maximum of the density on a bond between two like atoms of a non-metal or metalloid to those atoms.", "Electrons between the atoms, as in an electride, count as an atom's unless the density has a maximum there."], "structure": {"cell": {"a": 5.785, "b": 6.38, "c": 6.683, "alpha": 116.09, "beta": 90.83, "gamma": 115.36}, "sites": [["Rh", "1a", 0, 0, 0], ["Rh", "1a", 0.1441, 0.2821, 0.5037], ["In", "1a", 0.3588, 0.118, 0.738], ["In", "1a", 0.5042, 0.4248, 0.2612], ["Ga", "1a", 0.0495, 0.6182, 0.7666], ["Ga", "1a", 0.2005, 0.8709, 0.2434], ["Ga", "1a", 0.5643, 0.6539, 0.7641], ["Ga", "1a", 0.681, 0.9233, 0.2533], ["Ga", "1a", 0.8402, 0.1203, 0.7352], ["Ga", "1a", 0.9866, 0.4313, 0.2542]], "relaxed_in": "r²SCAN", "starting_structure": "a calculated one from the Alexandria database"}, "values": {"mean_charges_e": {"Rh": -0.95, "In": 0.32, "Ga": 0.21}, "charges_of_unlike_sites_e": {"In1": 0.36, "In2": 0.28, "Ga1": 0.34, "Ga2": 0.11, "Ga3": 0.32, "Ga4": 0.13, "Ga5": 0.22, "Ga6": 0.14}, "mean_basin_volumes_Å3": {"Rh": 19.4, "In": 22.8, "Ga": 18.2}}, "ground_state": {"method": "r²SCAN", "program": "our DFT code", "energy_above_hull_meV_per_atom": 60, "magnetic_order": "none"}, "run_times": {"this_property": ["Our DFT code, r²SCAN single point with Bader charges (10 atoms, 504 k-points): 27 s on 16 vCPUs (AMD EPYC)."]}}